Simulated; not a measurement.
{"material": "Pt₃Sn on Ge(111)", "family": "metallic compounds on silicon and germanium", "design": {"semiconductor": "Ge", "face": "(111)", "contact": "Pt3Sn"}, "name": "Pt₃Sn on Ge(111)", "semiconductor": "Ge", "semiconductor_face": "(111)", "contact": "Pt3Sn", "contact_structure": "relaxed from COD 1523555", "contact_space_group": "Pm-3m", "spin": "none, so any magnetic order is left out", "terminating_element": null, "segregated_element": null, "method": "Periodic cells of alternating semiconductor and contact, each with two interfaces and its own orientation of the contact, which takes the strain. The learned potential PET-MAD chose each cell's endings and arrangement. Our DFT code then relaxed all but the semiconductor's middle in r²SCAN (PAW, 480 eV). A barrier joins r²SCAN's Fermi level to the bulk's HSE06 band edges through the electrostatic potential in that middle, with spin–orbit coupling in the valence edge. It and the interface energy are means of the cell's two interfaces. The interface energy is against the bulk semiconductor and the strained contact, whose strain energy is the learned potential's, at the chemical potentials given, which are in the middle of any range that is left free, and against the pure element for any added atoms. That with no reservoir has each cell at the potentials that favour it least, of those that the two crystals allow. A relaxation has settled once its forces are under 0.12 eV/Å and the next step promises under 0.03 eV, or once they are under 0.35 eV/Å and two steps have gained under 0.03 eV.", "check_against_measurements": {"summary": "This method failed its comparison with measurements on such contacts. Against published barriers of 12 compound contacts on Si and Ge, half of them sputtered nitrides and most with one reading, it was 0.30 eV off (root mean square). The difference between two contacts was 0.36 eV off, which is worse than the 0.26 eV of predicting none, and had the right sign in only 7 of 18 pairs that differ by 0.2 eV or more. Three of the nitrides, including the worst miss, had an amorphous layer at the interface, which the calculation lacks, but it fails without them too. SiGe and interface energies are unchecked. So these values are this method's, and aren't known to be a real contact's.", "properties": {}}, "known_limit": "In the comparison with measurements, six of the seven contacts on Ge whose electron barriers were calculated under 0.35 eV measure 0.49 to 0.60 eV. So a low calculated electron barrier on Ge, or a high one for holes, is probably not a real contact's.", "notes": ["every interface is clean and at 0 K; the search lets the outer 3 to 4 Å of each crystal mix, which for a reactive metal can take up most or all of the contact, as that may be only 11 Å thick", "the search is short and can miss the lowest arrangement, and the barriers have no image lowering or band bending", "the k-mesh is shifted to leave out the zone's centre, so states at a band's very edge aren't sampled; a negative barrier means that the Fermi level lies in the band, and its size is rough", "VASP supplied the band edges' small steps from the k-mesh to the true extrema, and the spin–orbit shift"], "caution": "Some of these results are doubtful; see the notes after them.", "electron_barrier_eV": 0.79, "hole_barrier_eV": -0.14, "hse06_band_gap_eV": 0.65, "interface_energy_J_per_m2": -1.47, "interface_energy_with_no_reservoir_J_per_m2": -1.38, "values_are": "means over the cells", "cells_without_a_result": 0, "barrier_standard_error_eV": 0.14, "barrier_standard_error_is": "from the 0.14 eV by which such a contact's cells usually scatter", "chemical_potentials_against_the_elements_eV": {"Ge": 0.0, "Pt": -0.28, "Sn": -0.85}, "cells": [{"contact_face": "(111)", "contact_strains_percent": [-6.7, -6.7], "area_angstrom2": 97.6, "formula": "Ge112Pt73Sn23", "electron_barrier_eV": 0.79, "hole_barrier_eV": -0.14, "interface_energy_J_per_m2": -1.47, "k_mesh": [4, 4, 1], "largest_force_eV_per_angstrom": 0.055, "relaxation_settled": true, "thickest_mixed_layer_angstrom": 7.2, "contact_atoms": 96, "contact_atoms_over_3.6_angstrom_from_the_semiconductors": 27, "structure_from_the_learned_potential": {"lattice_angstrom": [[-2.007, 10.427, 0.0], [-8.027, -6.951, 0.0], [3.522, 1.278, 42.531]], "species": ["Sn", "Sn", "Sn", "Ge", "Sn", "Pt", "Pt", "Pt", "Pt", "Pt", "Pt", "Pt", "Pt", "Ge", "Pt", "Pt", "Sn", "Ge", "Sn", "Ge", "Sn", "Pt", "Pt", "Ge", "Pt", "Pt", "Ge", "Pt", "Pt", "Pt", "Pt", "Ge", "Ge", "Ge", "Ge", "Ge", "Pt", "Pt", "Ge", "Ge", "Pt", "Pt", "Pt", "Pt", "Ge", "Ge", "Ge", "Ge", "Ge", "Ge", "Ge", "Ge", "Ge", "Ge", "Ge", "Ge", "Ge", "Ge", "Ge", "Ge", "Ge", "Ge", "Ge", "Ge", "Ge", "Ge", "Ge", "Ge", "Ge", "Ge", "Ge", "Ge", "Ge", "Ge", "Ge", "Ge", "Ge", "Ge", "Ge", "Ge", "Ge", "Ge", "Ge", "Ge", "Ge", "Ge", "Ge", "Ge", "Ge", "Ge", "Ge", "Ge", "Ge", "Ge", "Ge", "Ge", "Ge", "Ge", "Ge", "Ge", "Ge", "Ge", "Ge", "Ge", "Ge", "Ge", "Ge", "Ge", "Ge", "Ge", "Ge", "Ge", "Ge", "Ge", "Ge", "Ge", "Ge", "Ge", "Ge", "Ge", "Ge", "Ge", "Ge", "Ge", "Ge", "Ge", "Ge", "Ge", "Ge", "Pt", "Pt", "Ge", "Pt", "Pt", "Pt", "Pt", "Ge", "Ge", "Ge", "Pt", "Ge", "Ge", "Ge", "Ge", "Pt", "Ge", "Pt", "Pt", "Pt", "Ge", "Sn", "Pt", "Ge", "Pt", "Sn", "Pt", "Sn", "Pt", "Ge", "Ge", "Pt", "Pt", "Pt", "Pt", "Pt", "Pt", "Pt", "Pt", "Pt", "Pt", "Sn", "Ge", "Sn", "Sn", "Sn", "Sn", "Pt", "Pt", "Pt", "Pt", "Pt", "Pt", "Pt", "Pt", "Pt", "Pt", "Pt", "Pt", "Sn", "Sn", "Sn", "Sn", "Pt", "Pt", "Pt", "Pt", "Pt", "Pt", "Pt", "Pt", "Pt", "Pt", "Pt", "Pt", "Sn", "Sn", "Sn", "Sn"], "cartesian_positions_angstrom": [[-8.252, -4.749, -17.78], [-9.726, 0.108, -17.245], [-4.62, -0.964, -17.027], [-5.187, 5.827, -17.975], [-3.406, 3.048, -17.287], [-7.714, 4.856, -17.743], [-2.38, 0.628, -17.292], [-5.878, 3.557, -16.055], [-4.17, 8.212, -17.297], [-8.93, -2.448, -16.8], [-7.132, 0.014, -16.171], [-3.592, 5.44, -16.114], [-4.567, -3.58, -16.138], [-1.002, -0.557, -15.639], [-8.699, 2.357, -15.86], [-4.51, 1.177, -15.404], [-6.693, -2.343, -15.093], [-1.601, 3.994, -14.516], [-6.085, -5.618, -14.958], [-6.124, 2.437, -13.838], [-4.562, 7.431, -14.566], [-1.907, 1.506, -14.343], [-3.939, 3.561, -13.646], [-8.63, 0.501, -14.086], [-2.507, 6.04, -13.484], [-6.247, -0.082, -13.469], [-3.634, -0.091, -13.475], [-7.672, -4.102, -13.346], [-4.802, -3.784, -13.262], [-1.371, -1.126, -13.16], [-8.444, 2.771, -12.924], [-4.888, 5.368, -12.25], [-0.852, 1.132, -12.054], [-6.622, -1.124, -11.295], [-3.466, 2.419, -11.477], [-7.696, 4.758, -11.605], [-5.831, 3.16, -11.267], [-4.47, 0.139, -11.156], [-4.063, -2.375, -11.207], [-1.662, 5.804, -11.192], [-3.724, 7.223, -11.052], [-8.056, 0.744, -10.958], [-1.254, 3.374, -10.976], [-6.364, -3.455, -10.939], [-2.075, 9.191, -10.885], [-5.981, 3.445, -8.803], [-4.044, 0.011, -8.718], [-4.005, 6.955, -8.648], [-8.021, 0.125, -8.58], [-1.944, 3.5, -8.636], [-2.024, 10.362, -8.635], [-6.056, -3.466, -8.551], [-7.998, 4.594, -7.843], [-4.018, 4.62, -7.837], [-2.018, 1.153, -7.834], [-5.981, 1.203, -7.774], [-8.022, -2.242, -7.759], [-4.011, -2.303, -7.779], [-2.035, 8.104, -7.705], [-8.027, -2.317, -5.325], [-2.007, 8.11, -5.325], [-6.02, 1.158, -5.325], [-8.027, 4.634, -5.325], [-2.007, 1.158, -5.325], [-4.013, 4.634, -5.325], [-4.013, -2.317, -5.325], [-6.02, -1.158, -4.506], [-8.027, 2.317, -4.506], [-4.013, 2.317, -4.506], [-6.02, 5.793, -4.506], [-8.027, -4.634, -4.506], [-2.007, 5.793, -4.506], [-2.007, -1.158, -4.506], [-6.02, -1.158, -2.048], [-8.027, 2.317, -2.048], [-4.013, 2.317, -2.048], [-6.02, 5.793, -2.048], [-8.027, -4.634, -2.048], [-2.007, 5.793, -2.048], [-2.007, -1.158, -2.048], [-4.013, 0.0, -1.229], [-6.02, 3.476, -1.229], [-2.007, 3.476, -1.229], [-4.013, 6.951, -1.229], [-6.02, -3.476, -1.229], [-8.027, 0.0, -1.229], [-2.007, 10.427, -1.229], [-4.013, 0.0, 1.229], [-6.02, 3.476, 1.229], [-2.007, 3.476, 1.229], [-4.013, 6.951, 1.229], [-6.02, -3.476, 1.229], [-8.027, 0.0, 1.229], [0.0, 0.0, 1.229], [-2.007, 1.158, 2.048], [-4.013, 4.634, 2.048], [-8.027, -2.317, 2.048], [-2.007, 8.11, 2.048], [-4.013, -2.317, 2.048], [-6.02, 1.158, 2.048], [-8.027, 4.634, 2.048], [-2.007, 1.158, 4.506], [-4.013, 4.634, 4.506], [-8.027, -2.317, 4.506], [-2.007, 8.11, 4.506], [-4.013, -2.317, 4.506], [-6.02, 1.158, 4.506], [-8.027, 4.634, 4.506], [-8.027, -4.634, 5.325], [-2.007, 5.793, 5.325], [-6.02, -1.158, 5.325], [-8.027, 2.317, 5.325], [-2.007, -1.158, 5.325], [-4.013, 2.317, 5.325], [-6.02, 5.793, 5.325], [-4.021, 2.309, 7.754], [-1.98, 5.739, 7.744], [-1.993, -1.082, 7.768], [-6.034, 5.842, 7.783], [-6.085, -1.182, 7.806], [-8.025, -4.636, 7.825], [-8.01, 2.289, 7.864], [-3.944, 6.999, 8.446], [-5.969, 3.538, 8.612], [-4.072, 0.001, 8.612], [-8.0, -6.955, 8.72], [-2.049, 3.444, 8.677], [-6.028, -3.485, 8.74], [-8.108, -0.064, 8.785], [-3.288, 7.785, 10.626], [-5.588, 4.227, 10.917], [-2.006, 1.008, 10.993], [-4.2, -0.034, 11.055], [-10.027, 3.234, 11.21], [-2.481, 3.399, 11.17], [-5.861, -3.551, 11.184], [-3.6, -2.49, 11.34], [-6.398, -1.054, 11.344], [-7.87, 4.376, 11.58], [-8.813, -0.574, 11.234], [-3.541, 5.596, 11.466], [-4.728, 2.214, 11.807], [-8.265, -2.981, 12.0], [-8.388, 1.632, 12.259], [-7.416, -5.06, 13.179], [-2.894, 9.227, 13.362], [-4.922, -1.742, 13.313], [-6.592, 2.915, 13.415], [-4.205, 7.097, 13.395], [-1.7, 6.347, 13.636], [-2.347, 2.615, 13.962], [-4.569, 0.904, 13.892], [-6.007, -3.553, 14.534], [-8.202, -2.562, 14.546], [-5.335, 5.012, 14.576], [-8.969, 1.473, 14.79], [-6.839, -0.192, 14.924], [-0.946, 0.563, 15.079], [-8.398, 3.885, 14.958], [-3.194, -0.415, 15.439], [-2.748, 4.942, 15.369], [-3.783, -2.774, 15.685], [-4.597, 2.81, 15.811], [-7.286, 5.38, 16.568], [-5.09, 0.355, 16.94], [-2.155, 9.219, 17.305], [-7.852, 0.684, 17.282], [-8.417, -2.224, 17.338], [-2.301, 0.669, 17.673], [-4.498, 5.798, 17.358], [-7.932, -4.928, 17.432], [-2.118, 6.721, 17.035], [-2.752, 3.323, 17.611], [-5.716, -2.286, 17.507], [-6.475, 2.901, 17.68], [-2.562, -2.046, 18.049], [-4.402, -2.05, 20.01], [-0.783, 1.539, 20.088], [-5.616, 3.101, 20.318], [-1.432, 6.424, 19.457], [-6.783, -3.478, 19.744], [-2.574, -0.337, 21.151], [-7.801, 1.655, 19.926], [-3.474, 4.621, 19.699], [-6.663, -0.688, 19.418], [-3.058, 2.44, 21.375], [-8.261, 4.276, 19.176], [-3.911, 7.218, 20.504], [-6.041, 5.69, 19.554], [-2.246, 9.329, 20.03], [-4.354, 0.815, 19.548], [-1.051, 4.205, 20.842], [-4.427, 4.791, 22.276], [-7.848, 2.523, 22.582], [-2.915, 0.807, 23.658], [-6.992, -2.622, 22.68], [-6.485, 4.333, 24.086], [-1.61, 7.428, 22.108], [-4.677, -1.11, 22.986], [-0.742, 2.307, 23.11], [-4.552, -3.851, 22.085], [-0.434, -0.42, 22.962], [-5.303, 1.839, 22.875], [-1.726, 4.904, 23.321], [-3.542, 3.331, 24.436], [-6.97, -0.072, 21.963], [-2.287, -2.362, 22.992], [-6.583, -5.492, 21.897]]}, "structure_relaxed_in_r2scan": {"lattice_angstrom": [[-2.007, 10.427, 0.0], [-8.027, -6.951, 0.0], [3.57, 1.056, 42.54]], "species": ["Sn", "Sn", "Sn", "Ge", "Sn", "Pt", "Pt", "Pt", "Pt", "Pt", "Pt", "Pt", "Pt", "Ge", "Pt", "Pt", "Sn", "Ge", "Sn", "Ge", "Sn", "Pt", "Pt", "Ge", "Pt", "Pt", "Ge", "Pt", "Pt", "Pt", "Pt", "Ge", "Ge", "Ge", "Ge", "Ge", "Pt", "Pt", "Ge", "Ge", "Pt", "Pt", "Pt", "Pt", "Ge", "Ge", "Ge", "Ge", "Ge", "Ge", "Ge", "Ge", "Ge", "Ge", "Ge", "Ge", "Ge", "Ge", "Ge", "Ge", "Ge", "Ge", "Ge", "Ge", "Ge", "Ge", "Ge", "Ge", "Ge", "Ge", "Ge", "Ge", "Ge", "Ge", "Ge", "Ge", "Ge", "Ge", "Ge", "Ge", "Ge", "Ge", "Ge", "Ge", "Ge", "Ge", "Ge", "Ge", "Ge", "Ge", "Ge", "Ge", "Ge", "Ge", "Ge", "Ge", "Ge", "Ge", "Ge", "Ge", "Ge", "Ge", "Ge", "Ge", "Ge", "Ge", "Ge", "Ge", "Ge", "Ge", "Ge", "Ge", "Ge", "Ge", "Ge", "Ge", "Ge", "Ge", "Ge", "Ge", "Ge", "Ge", "Ge", "Ge", "Ge", "Ge", "Ge", "Ge", "Ge", "Pt", "Pt", "Ge", "Pt", "Pt", "Pt", "Pt", "Ge", "Ge", "Ge", "Pt", "Ge", "Ge", "Ge", "Ge", "Pt", "Ge", "Pt", "Pt", "Pt", "Ge", "Sn", "Pt", "Ge", "Pt", "Sn", "Pt", "Sn", "Pt", "Ge", "Ge", "Pt", "Pt", "Pt", "Pt", "Pt", "Pt", "Pt", "Pt", "Pt", "Pt", "Sn", "Ge", "Sn", "Sn", "Sn", "Sn", "Pt", "Pt", "Pt", "Pt", "Pt", "Pt", "Pt", "Pt", "Pt", "Pt", "Pt", "Pt", "Sn", "Sn", "Sn", "Sn", "Pt", "Pt", "Pt", "Pt", "Pt", "Pt", "Pt", "Pt", "Pt", "Pt", "Pt", "Pt", "Sn", "Sn", "Sn", "Sn"], "cartesian_positions_angstrom": [[-8.222, -4.842, -17.81], [-9.667, 0.081, -17.181], [-4.611, -0.91, -17.017], [-5.197, 6.064, -18.08], [-3.489, 3.009, -17.285], [-7.63, 4.976, -17.748], [-2.369, 0.621, -17.186], [-5.929, 3.6, -15.971], [-4.073, 8.24, -17.288], [-9.062, -2.536, -16.921], [-7.086, 0.102, -16.166], [-3.7, 5.44, -16.159], [-4.498, -3.488, -16.117], [-0.958, -0.545, -15.562], [-8.641, 2.383, -15.704], [-4.525, 1.221, -15.346], [-6.732, -2.297, -15.211], [-1.652, 3.965, -14.616], [-6.16, -5.545, -14.962], [-6.194, 2.415, -13.793], [-4.532, 7.415, -14.465], [-1.842, 1.511, -14.288], [-3.975, 3.559, -13.665], [-8.62, 0.466, -14.0], [-2.47, 5.954, -13.5], [-6.221, -0.094, -13.439], [-3.611, 0.002, -13.418], [-7.669, -3.924, -13.374], [-4.844, -3.807, -13.287], [-1.386, -1.08, -13.096], [-8.51, 2.762, -12.82], [-4.934, 5.334, -12.252], [-0.611, 1.152, -12.079], [-6.636, -1.14, -11.266], [-3.463, 2.38, -11.52], [-7.699, 4.755, -11.552], [-5.821, 3.169, -11.259], [-4.482, 0.084, -11.11], [-4.094, -2.402, -11.217], [-1.7, 5.785, -11.187], [-3.754, 7.213, -11.097], [-8.092, 0.704, -10.956], [-1.288, 3.357, -10.994], [-6.363, -3.466, -10.92], [-2.122, 9.131, -10.83], [-5.978, 3.432, -8.8], [-4.057, -0.029, -8.688], [-4.002, 6.937, -8.66], [-8.036, 0.087, -8.574], [-1.957, 3.454, -8.637], [-2.015, 10.364, -8.634], [-6.041, -3.506, -8.53], [-7.984, 4.562, -7.827], [-4.015, 4.603, -7.844], [-2.026, 1.114, -7.834], [-5.996, 1.184, -7.777], [-8.022, -2.276, -7.775], [-4.006, -2.334, -7.774], [-2.044, 8.089, -7.71], [-8.027, -2.317, -5.325], [-2.007, 8.11, -5.325], [-6.02, 1.158, -5.325], [-8.027, 4.634, -5.325], [-2.007, 1.158, -5.325], [-4.013, 4.634, -5.325], [-4.013, -2.317, -5.325], [-6.02, -1.158, -4.506], [-8.027, 2.317, -4.506], [-4.013, 2.317, -4.506], [-6.02, 5.793, -4.506], [-8.027, -4.634, -4.506], [-2.007, 5.793, -4.506], [-2.007, -1.158, -4.506], [-6.02, -1.158, -2.048], [-8.027, 2.317, -2.048], [-4.013, 2.317, -2.048], [-6.02, 5.793, -2.048], [-8.027, -4.634, -2.048], [-2.007, 5.793, -2.048], [-2.007, -1.158, -2.048], [-4.013, 0.0, -1.229], [-6.02, 3.476, -1.229], [-2.007, 3.476, -1.229], [-4.013, 6.951, -1.229], [-6.02, -3.476, -1.229], [-8.027, 0.0, -1.229], [-2.007, 10.427, -1.229], [-4.013, 0.0, 1.229], [-6.02, 3.476, 1.229], [-2.007, 3.476, 1.229], [-4.013, 6.951, 1.229], [-6.02, -3.476, 1.229], [-8.027, 0.0, 1.229], [0.0, 0.0, 1.229], [-2.007, 1.158, 2.048], [-4.013, 4.634, 2.048], [-8.027, -2.317, 2.048], [-2.007, 8.11, 2.048], [-4.013, -2.317, 2.048], [-6.02, 1.158, 2.048], [-8.027, 4.634, 2.048], [-2.007, 1.158, 4.506], [-4.013, 4.634, 4.506], [-8.027, -2.317, 4.506], [-2.007, 8.11, 4.506], [-4.013, -2.317, 4.506], [-6.02, 1.158, 4.506], [-8.027, 4.634, 4.506], [-8.027, -4.634, 5.325], [-2.007, 5.793, 5.325], [-6.02, -1.158, 5.325], [-8.027, 2.317, 5.325], [-2.007, -1.158, 5.325], [-4.013, 2.317, 5.325], [-6.02, 5.793, 5.325], [-4.038, 2.312, 7.76], [-1.984, 5.72, 7.747], [-2.009, -1.074, 7.76], [-6.036, 5.846, 7.774], [-6.092, -1.166, 7.807], [-8.039, -4.614, 7.831], [-8.023, 2.289, 7.866], [-3.948, 6.994, 8.412], [-5.99, 3.544, 8.6], [-4.089, 0.002, 8.618], [-8.011, -6.924, 8.688], [-2.071, 3.431, 8.695], [-6.022, -3.465, 8.714], [-8.122, -0.05, 8.779], [-3.267, 7.75, 10.588], [-5.539, 4.193, 10.908], [-2.028, 0.97, 10.986], [-4.212, -0.071, 11.069], [-10.021, 3.252, 11.169], [-2.529, 3.342, 11.177], [-5.874, -3.524, 11.164], [-3.587, -2.526, 11.301], [-6.421, -1.061, 11.309], [-7.846, 4.399, 11.509], [-8.802, -0.518, 11.23], [-3.493, 5.586, 11.489], [-4.795, 2.154, 11.84], [-8.3, -2.955, 11.92], [-8.377, 1.691, 12.233], [-7.402, -5.014, 13.13], [-2.909, 9.238, 13.336], [-4.884, -1.71, 13.301], [-6.595, 2.931, 13.425], [-4.251, 7.118, 13.38], [-1.723, 6.402, 13.627], [-2.37, 2.656, 13.928], [-4.577, 0.897, 13.968], [-5.989, -3.533, 14.463], [-8.203, -2.585, 14.502], [-5.338, 5.027, 14.558], [-8.926, 1.514, 14.726], [-6.88, -0.229, 14.94], [-0.966, 0.613, 15.012], [-8.438, 3.925, 14.927], [-3.166, -0.422, 15.464], [-2.729, 4.963, 15.345], [-3.784, -2.773, 15.675], [-4.555, 2.879, 15.85], [-7.326, 5.424, 16.524], [-5.13, 0.408, 16.931], [-2.197, 9.256, 17.158], [-7.911, 0.707, 17.263], [-8.378, -2.239, 17.317], [-2.308, 0.68, 17.645], [-4.478, 5.774, 17.359], [-7.944, -4.933, 17.414], [-2.144, 6.738, 16.981], [-2.718, 3.349, 17.654], [-5.697, -2.303, 17.485], [-6.473, 2.902, 17.669], [-2.556, -2.061, 18.014], [-4.367, -2.043, 19.972], [-0.734, 1.504, 20.116], [-5.615, 3.052, 20.402], [-1.397, 6.373, 19.408], [-6.746, -3.472, 19.766], [-2.545, -0.366, 21.186], [-7.788, 1.663, 19.896], [-3.46, 4.612, 19.763], [-6.628, -0.683, 19.336], [-3.033, 2.412, 21.35], [-8.197, 4.312, 19.124], [-3.888, 7.243, 20.493], [-5.974, 5.656, 19.621], [-2.236, 9.318, 19.905], [-4.32, 0.783, 19.541], [-1.022, 4.169, 20.87], [-4.515, 4.8, 22.303], [-7.792, 2.524, 22.552], [-2.829, 0.794, 23.648], [-6.983, -2.574, 22.733], [-6.356, 3.964, 24.319], [-1.576, 7.419, 22.022], [-4.651, -1.082, 22.974], [-0.654, 2.277, 23.147], [-4.602, -3.734, 22.099], [-0.372, -0.456, 22.981], [-5.28, 1.698, 22.925], [-1.696, 4.891, 23.374], [-3.551, 3.268, 24.425], [-6.964, -0.099, 21.886], [-2.272, -2.398, 23.022], [-6.531, -5.51, 21.858]]}}], "notes_on_the_results": {"notes": ["at hole barriers under 0.02 eV the Fermi level is inside r²SCAN's own valence band, whose holes may hold the barrier up", "in its cell the two crystals have mixed, so the interface isn't abrupt: the barrier there is that of the mixed layer found, and not of the contact's own crystal and face, and the interface energy includes the heat of that reaction, as far as this thin cell and short search let it go", "the search could add or remove atoms at the chemical potentials given, as if from a reservoir, and the interface energy includes what that gained; had the two crystals been their only source, with pure elements left over, the same cells would give −1.38 J/m², or less if those elements reacted in turn", "in cell 1 the thin contact has sheared, changed its structure or lost its order, as most atoms in its middle have left its crystal's sites, and the interface energy includes what that gained"]}, "run_times": ["structure search with the learned potential PET-MAD, 2 runs (205 to 208 atoms): 1,232 to 1,378 s each on 16 vCPUs (AMD EPYC).", "r²SCAN relaxation in our DFT code (208 atoms): 390 s on 60 vCPUs (Intel Xeon).", "r²SCAN single point in our DFT code (208 atoms): 892 s on 60 vCPUs (AMD EPYC)."]}